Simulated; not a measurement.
{"material": "amorphous Al₅₇Si₄₃ oxynitride with 26% N", "family": "silicate, aluminate and oxynitride glasses", "design": {"Al": 57, "Mg": 0, "Sr": 0, "La": 0, "Y": 0, "Sc": 0, "Ta": 0, "Ti": 0, "nitrogen": 26}, "nominal_atomic_percent": {"Al": 22.64, "Si": 17.08, "O": 44.61, "N": 15.67}, "method": "A learned potential (a NEP fitted to r²SCAN) cooled 16 melts of about 402 atoms from 3708 K at 7 K/ps in LAMMPS. Anions were kept from pairing in the melts, and any percentage of N in the name is of the anions. The densities and neighbours are the potential's, at 300 K, over the 16 that stayed amorphous. The mean coordination counts the anions around a cation, which lie within 2.4 Å of Al and 2.1 Å of Si, or 0.1 Å more for nitrogen. The neighbours are counted in the same way. The rest are means over small cells, which the potential quenched faster. r²SCAN in the DFT code relaxed the atoms without spin, in a cell whose volume the potential had set, and HSE06 was run on the result. A gap lies between a cell's highest filled and lowest empty levels at Γ, so tail and defect states count. The formation energy is from the elements' crystals and O₂ and N₂ molecules, with no correction. The quench is many orders of magnitude faster than any real melt's, and the glass has no hydrogen or pores, so a deposited film may be denser or lighter. This composition may crystallise, unmix or lose nitrogen when it is really melted.", "check_against_measurements": {"summary": "This method's density was compared with 56 measurements on bulk silicate, aluminate and oxynitride glasses, of which 23 were new after the potential's last refit. It was 4% low on average and 11% low at worst, in the only glass with Ta, and a change between two glasses was off by 3.7% (root mean square). Only one glass had Ti, and every one with nitrogen also had Mg, Sr, Sc, Y or La. The number density is the same quantity over the known mean mass, so it has the same errors. No deposited film was compared, and nor was any gap, formation energy or coordination number.", "properties": {"density": {"bar": "met", "least_change_taken_as_resolved": "8%"}, "number density": {"bar": "met", "least_change_taken_as_resolved": "8%"}}}, "density_g_per_cm3": {"mean": 2.785, "standard_error": 0.013}, "atoms_per_nm3": {"mean": 82.885, "standard_error": 0.373}, "mean_coordination": {"mean": 4.179, "standard_error": 0.01}, "formation_energy_ev_per_atom": {"mean": -2.47, "standard_error": 0.007}, "r2scan_gap_ev": {"mean": 3.435, "standard_error": 0.164}, "hse06_gap_ev": {"mean": 4.347, "standard_error": 0.17}, "each_glass_density_g_per_cm3": [2.759, 2.77, 2.701, 2.812, 2.821, 2.818, 2.834, 2.748, 2.76, 2.734, 2.716, 2.789, 2.837, 2.832, 2.753, 2.881], "neighbours": {"Al": {"O": {"number": 3.249, "distance_angstrom": 1.832}, "N": {"number": 1.058, "distance_angstrom": 1.896}}, "Si": {"O": {"number": 2.435, "distance_angstrom": 1.651}, "N": {"number": 1.574, "distance_angstrom": 1.722}}}, "small_cells": {"asked": 6, "relaxed": 6, "with_hse06": 6, "whose_relaxation_ended_early": 0, "with_crystalline_order": 0}, "run_times": ["a learned potential's quench at 7 K/ps in LAMMPS, 4 melts to a run, 4 runs (398 to 403 atoms): 3,662 to 4,391 s each on 4 vCPUs (AMD EPYC, Intel Xeon).", "a learned potential's quench of 6 small cells in LAMMPS (78 atoms): 215 s on 4 vCPUs (AMD EPYC).", "r²SCAN relaxation, 6 runs (78 to 83 atoms): 27 to 46 s each on 16 vCPUs (AMD EPYC, Intel Xeon).", "r²SCAN single point, 6 runs (78 to 83 atoms): 6 to 13 s each on 16 vCPUs (AMD EPYC, Intel Xeon).", "HSE06 single point, 6 runs (78 to 83 atoms): 16 to 32 s each on 16 vCPUs (AMD EPYC, Intel Xeon)."]}